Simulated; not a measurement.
{"formula": "K2(SH)(SeH)", "space_group": "Pm", "property": "band gap", "method": {"name": "HSE06, without phonons or spin–orbit coupling, but for the values that name the coupling", "program": "dft", "known_error": "In our tests on crystals other than halides to which it gave 4 to 6 eV, HSE06 missed 14 measured band gaps by 0.4 eV on average, nearly always too narrow, and 28 edges of absorption by as much, either way."}, "values": {"band_gap_eV": 4.05, "gap_type": "direct", "valence_top_at": "Γ", "conduction_bottom_at": "Γ", "least_direct_gap_eV": 4.05, "band_gap_with_spin_orbit_eV": 3.97}, "structure": {"cell": {"a": 4.42, "b": 5.048, "c": 6.714, "beta": 101.01}, "sites": [["K", "1a", 0, 0, 0], ["K", "1b", 0.4809, 0.5, 0.5192], ["H", "1a", 0.6884, 0, 0.3579], ["H", "1b", 0.7553, 0.5, 0.1435], ["Se", "1a", 0.9839, 0, 0.5018], ["S", "1b", 0.4864, 0.5, 0.0099]], "relaxed_in": "r²SCAN", "starting_structure": "a calculated one from the Open Quantum Materials Database"}, "ground_state": {"method": "r²SCAN", "program": "dft", "energy_above_hull_meV_per_atom": 3, "band_gap_eV": 3.54, "magnetic_order": "none"}, "notes_on_the_results": {"notes": ["The gap with spin–orbit coupling is HSE06's, less the 0.08 eV that the coupling takes from the gap in r²SCAN on this structure."]}, "run_times": {"this_property": ["HSE06 single point with band energies (6 atoms, 36 k-points, bands at 6 k-points): 5 s on 16 vCPUs (AMD EPYC).", "r²SCAN+SOC single point with band energies (6 atoms, 60 k-points, with a search for the band edges over many further k-points): 29 s on 16 vCPUs (AMD EPYC).", "Together these used 9.1 vCPU-minutes.", "Of these, the runs added for a study of the band edges with spin–orbit coupling (methods run: r²SCAN+SOC) used 7.7 vCPU-minutes.", "A calculation may also rest on runs that weren't added for it."]}}